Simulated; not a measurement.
{"formula": "K2PaBr6", "space_group": "P2_1/c", "property": "magnetic ground state among collinear orders", "method": {"name": "r²SCAN+rVV10", "program": "dft", "known_error": "On compounds of Ce, Yb and the actinides in our tests, it told rightly whether a magnet has a net moment or is an antiferromagnet in 29 of 41, and gave moments to 30 of 43 that have no magnetic order. Its competing phases and elements may have used any of our builds. Put on one zero, their energies agreed within 0.13 meV per atom in nine of ten, but about one magnetic run in fifty ended in another state."}, "notes": ["The moments are spins alone, and a site's is that within a sphere whose radius is about 0.4 of its atom's shortest bond.", "The values with spin–orbit coupling rest on a further run, with no atom moved and the spins started along c. All the others leave it out.", "Few compounds of Pa have been made, so a missing competing phase is likelier than usual.", "A partly filled 5f shell has several states in r²SCAN, and a calculation can end in one that is up to 0.1 eV per atom above the lowest, with another gap and another ranking of the magnetic orders.", "The moments on protactinium are the spins alone, without the orbital moment, which opposes the spin and is usually as large or larger. The real moments on protactinium, and their order, may be quite different, or they may vanish.", "r²SCAN puts the filled 5f levels of protactinium too high and the empty ones too low, so the real gap may be much wider than r²SCAN's, as it was by 1.5 to 2 eV in our tests of three dioxides.", "With spin–orbit coupling a gap in r²SCAN+rVV10 is usually too narrow, so it needn't be nearer the real one than the gap without."], "caution": "Some of these results are doubtful; see the notes after them.", "structure": {"cell": {"a": 7.365, "b": 8.133, "c": 12.635, "beta": 123.91}, "sites": [["K", "4e", 0.2806, 0.09, 0.7488], ["Pa", "2a", 0, 0, 0], ["Br", "4e", 0.1568, 0.0224, 0.258], ["Br", "4e", 0.2267, 0.7028, 0.0479], ["Br", "4e", 0.3646, 0.1814, 0.05]], "relaxed_in": "r²SCAN+rVV10", "starting_structure": "a calculated one from the Alexandria database"}, "values": {"magnetic_order": "ferromagnetic", "kind_of_order_is_decided_in_this_method": false, "net_moment_μB_per_formula_unit": 1.0, "magnetisation_T": 0.037, "site_moments_μB": {"Pa": 0.96}, "with_spin_orbit": {"sizes_of_spin_moments_μB": {"Pa": 0.89}, "net_spin_moment_μB_per_formula_unit": 0.94}, "without_it_on_the_same_k_points": {"sizes_of_spin_moments_μB": {"Pa": 0.96}, "net_spin_moment_μB_per_formula_unit": 1.0}, "list_of_orders": [{"order": "spins opposed in none of the Pa–Pa pairs at 7.36 Å and all at 7.51 Å", "energy_meV_per_magnetic_atom": -0.1}, {"order": "spins opposed in none of the Pa–Pa pairs at 7.36 Å and half at 7.51 Å", "energy_meV_per_magnetic_atom": -0.1}, {"order": "spins opposed in all of the Pa–Pa pairs at 7.36 Å and half at 7.51 Å", "energy_meV_per_magnetic_atom": 0.0}, {"order": "spins opposed in all of the Pa–Pa pairs at 7.36 Å and all at 7.51 Å", "energy_meV_per_magnetic_atom": 0.0}, {"order": "parallel spins", "energy_meV_per_magnetic_atom": 0}]}, "ground_state": {"method": "r²SCAN+rVV10", "program": "dft", "energy_above_hull_meV_per_atom": 0}, "notes_on_the_results": {"notes": ["By their coarse meshes of k-points, the list's energies can be several meV off.", "The magnetic order is undecided, since the lowest states are too close to rank with confidence. One of them has opposed spins and no net moment, and the values are for another. The spins lie 7.4 Å or more apart and hardly couple, so they would be paramagnetic at all but the lowest temperatures.", "No state is clearly lower than this one, of those found from seven collinear starts. The list's distances and energies, per Pa, are from rougher runs with fewer k-points, on the structure relaxed from parallel spins. With the full k-points, and relaxed only where that promised a gain, the best other state lies 0.1 meV per Pa lower. That is so slight that parallel spins are shown by convention. The list leaves out further states, from 0.0 up."]}}